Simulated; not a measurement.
{"formula": "BaCa2MgPd", "space_group": "P4/mmm", "property": "optical response and colour of a metal", "method": {"name": "r²SCAN", "program": "dft", "known_error": "In our tests on 21 metals, its reflectance near 633 nm missed the measured one by 4 percentage points in the median, but by 19 to 28 in copper, TiN and AuAl₂, and in an earlier test by 38 in VN."}, "notes": ["The spectrum is that of independent particles, without local fields or spin–orbit coupling. The free electrons' damping isn't calculated, but taken as 0.1 eV. The transitions between bands are smeared by 0.1 eV, and their lifetimes, which would smooth peaks and dips, are left out.", "A reflectance is a flat surface's at normal incidence, and the colour is that of its mirror reflection in daylight. They and ε are means over polarisations. The film is free-standing and has that mean ε, and the sunlight is AM1.5G. The sphere is far smaller than the wavelength, and a value for a range is a mean over photon energy. The dip is the lowest clear local minimum from 390 to 750 nm, and its place is only rough.", "These are the figures of the magnetic order that is given, and can change much with that order. The plasma energy and colour can be far off if the moments are false.", "The lowest plasmon is taken as the first energy at which ε₁ rises through zero with an ε₂ under 2, or under 5 if that zero is sharp. The strongest peak of energy loss can lie far higher.", "The remaining notes are on the crystal's structure and ground state.", "r²SCAN can give a metal moments that are too large, or that the real one lacks, and can choose the wrong order."], "values": {"unscreened_plasma_energy_of_free_electrons_eV": 3.1, "least_unscreened_plasma_energy_over_polarisations_eV": 2.94, "polarisation_of_plasmon_and_onset": "along c", "lowest_plasmon_eV": 7.31, "interband_onset_eV": null, "reflectance_percent": {"450 nm": 43, "550 nm": 52, "633 nm": 57, "650 nm": 58}, "permittivity_at_633_nm": {"ε1": -5.6, "ε2": 9.5}, "dip_in_reflectance": {"wavelength_nm": 400, "reflectance_percent": 34}, "interband_ε2": {"0.5 eV": 32, "0.75 eV": 28, "1 eV": 23, "1.25 eV": 20, "1.5 eV": 18, "2 eV": 9.1, "3 eV": 4.7, "5 eV": 3.1}, "plasmonic_quality_−ε1/ε2_at_633_nm": 0.59, "colour_CIELAB": {"L*": 78, "a*": -1, "b*": 9, "C*": 9}, "sunlight_absorbed_by_an_opaque_piece_percent": 45, "daylight_through_a_10_nm_film_percent": 45, "width_of_hyperbolic_range_eV": 0.0, "absorption_of_a_small_sphere_in_water_um2_per_um3": {"400 to 700 nm": 38, "700 to 1350 nm": 7.7}, "mean_interband_ε2_from_800_to_2500_nm": 24}, "structure": {"cell": {"a": 5.625, "c": 5.449}, "sites": [["Ba", "1a", 0, 0, 0], ["Ca", "2e", 0, 0.5, 0.5], ["Mg", "1c", 0.5, 0.5, 0], ["Pd", "1d", 0.5, 0.5, 0.5]], "relaxed_in": "r²SCAN", "starting_structure": "a calculated one from the Alexandria database"}, "ground_state": {"method": "r²SCAN", "program": "dft", "energy_above_hull_meV_per_atom": 63, "magnetic_order": "ferromagnetic"}, "notes_on_the_results": {"notes": ["The free electrons' plasma energy is 3.10 eV (2.9 across c and 3.4 along c). The plasmon is given for light polarised along c, where the crystal conducts best. With the transitions between bands, the lowest plasmon lies at 7.31 eV, where that polarisation's ε₁ rises through zero and ε₂, with the free electrons' part, is 0.85. By axis, the lowest plasmons are: 7.38 eV across c and 7.31 eV along c.", "For light polarised along c, the ε₂ of the transitions between bands is already over 1 at 0.3 eV, the lowest energy that is looked at, so no onset is given. A clear window, in which it stays under 1 just above the plasmon, is looked for only where the plasmon lies under 5 eV.", "At 633 nm, depending on the polarisation, it reflects 56% across c and 60% along c, a contrast of 4 points.", "The absorption of a small sphere of it in water has no strong, clear peak between 0.5 and 5 eV, but rises to 117 μm² per μm³ by 5 eV. The sphere's plasmon needs ε₁ near −3.5 and a small ε₂.", "From 7.57 eV to 7.75 eV, ε₁ is negative for one polarisation and positive for another, and that is the widest of several such stretches. But to count as hyperbolic it has to be larger in size than ε₂ in both, and no such range is 0.05 eV wide. Within that stretch it comes nearest at 7.68 eV, where ε is −0.41 + 1.8i across c and 0.30 + 1.4i along c."]}, "run_times": {"this_property": ["r²SCAN single point with independent-particle optics (5 atoms, 500 k-points, 97 bands, k·p interpolation between the k-points, spin-polarised): 2.1 min on 4 vCPUs (Intel Xeon)."]}}